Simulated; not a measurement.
{"formula": "RbCu2VS4", "space_group": "Ama2", "property": "point defect", "of": {"defect": "N on S's site", "site": ["S", "4b", 0.25, 0.2991, 0.5096]}, "method": {"name": "DD-RSH-CAM supercell at one k-point, with the atoms held where r²SCAN left them after a search in PBEsol, and corrected for its size", "program": "VASP 6.6.1, with our DFT code for the band gap and the permittivities, and pydefect 0.10.1 for the correction", "known_error": "Four deep acceptors' levels were 0.4 to 1.2 eV deeper than measured."}, "notes": ["Each charge's spin was chosen at a k-point that splits degenerate levels, and in PBEsol unless another came close there, so a higher one may be the true one. Only the nearest neighbours are listed, so longer bonds may be left out.", "The remaining notes are on the crystal's structure and ground state.", "r²SCAN puts Cu's and Ag's filled d levels too high, so such a compound's gap is typically 0.6 to 1.1 eV too narrow, and can close."], "caution": "Some of these results are doubtful; see the notes after them.", "structure": {"cell": {"a": 7.404, "b": 18.397, "c": 5.391}, "sites": [["Rb", "4b", 0.25, 0.1826, 0], ["Cu", "4a", 0, 0, 0.2629], ["Cu", "4b", 0.25, 0.396, 0.2464], ["V", "4b", 0.25, 0.3934, 0.7468], ["S", "4b", 0.25, 0.2991, 0.5096], ["S", "4b", 0.25, 0.4927, 0.5137], ["S", "8c", 0.0095, 0.3942, 0.9814]], "relaxed_in": "r²SCAN", "starting_structure": "a measured one from the Crystallography Open Database"}, "values": {"host_band_gap_eV": 3.07, "stable_charges": [1, 0, -1], "transition_levels": [{"charges": "+1/0", "above_valence_band_eV": 0.72, "below_conduction_band_eV": 2.35}, {"charges": "0/-1", "above_valence_band_eV": 1.35, "below_conduction_band_eV": 1.71}]}, "ground_state": {"method": "r²SCAN", "program": "our DFT code", "energy_above_hull_meV_per_atom": 0, "magnetic_order": "none"}, "notes_on_the_results": {"notes": ["Charges from +1 to −1 were calculated, in a supercell of 64 atoms whose images lie 12.1 Å apart. There, at one mean-value k-point, away from Γ, VASP relaxed eleven defect structures with PBEsol, and then, with r²SCAN, the best at each charge that the defect held. A relaxation stops, often at its first step in the second functional, once it is predicted to gain under 4 meV more in the first or 8 meV in the second, and that gain is counted. One that runs out of steps may have up to 50 meV left. The size correction (after Kumagai and Oba) uses a static permittivity of 7.5 to 8.7 by axis. Of three sites it is on the one that is lowest at a charge of −1, by 0.05 and 0.10 eV in PBEsol. Its other charges were started only there, and on another site its levels may differ.", "VASP then ran DD-RSH-CAM on four of the defect's structures and on the perfect cell, with the atoms held. Those are the states that were stable in r²SCAN or might become so, and the hybrid hasn't tested any other charge. The valence-band top is the perfect cell's highest level, moved by r²SCAN's step from its k-point to the true top, and the gap of 3.1 eV is DD-RSH-CAM's by our DFT code. DD-RSH-CAM's share of exact exchange falls from 100% at short range to 18% at long range, which is the inverse of the crystal's electronic permittivity, and is half way between at 0.4 Å. Where a band edge is made of d levels whose shell isn't full, DD-RSH-CAM's gap can be far too wide: by 1 to 3 eV in the monoxides from MnO to NiO (Liu et al., 2020, J. Phys.: Condens. Matter 32, 015502). In our tests it is 0.7 eV too wide in TiO₂, whose shell is empty, and in LiCoO₂, whose cobalt has no moment, it is 6.5 eV where HSE06 gives 4.2. In our tests DD-RSH-CAM gives Cu₂O its measured gap, but makes those of CuCl, CuBr and CuI 0.5 to 0.8 eV too wide.", "As the Fermi level rises through the gap, the defect's charge goes from +1 to 0, then −1. (+1/0) lies 0.72 eV above the valence-band top and 2.35 eV below the conduction-band bottom. (0/−1) lies 1.35 eV above the valence-band top and 1.71 eV below the conduction-band bottom.", "Counting from the valence-band top, the study from r²SCAN's energies, in HSE06's gap of 2.1 eV, has (0/−1) at 0.79 eV. That puts (0/−1) 1.36 eV below HSE06's conduction-band bottom.", "At a charge of −1, it has 1 V at 1.67 Å and 1 Cu at 2.00 Å, where S had 1 V at 2.15 Å and 1 Cu at 2.28 Å, and lies 0.4 Å off the site. At a charge of 0, with one unpaired electron and 79% of the atoms' spin on one Cu, it has 1 V at 1.68 Å and 1 Cu at 1.97 Å, where S had 1 V at 2.15 Å and 1 Cu at 2.28 Å, and lies 0.5 Å off the site. At a charge of +1, with two unpaired electrons and 75% of the atoms' spin on two Cu, it has 1 V at 1.69 Å and 1 Cu at 1.95 Å, where S had 1 V at 2.15 Å and 1 Cu at 2.28 Å, and lies 0.5 Å off the site.", "At a charge of +1, DD-RSH-CAM leaves a force of 2.5 eV/Å, net of any in the perfect cell, on an atom, so that state might gain up to some tenths of an eV by relaxing."]}, "run_times": {"this_property": ["Our DFT code, r²SCAN DFPT permittivity and Born charges with their ground state (16 atoms, 72 k-points, further k-points of its own for the field's response): 27 s on 16 vCPUs (AMD EPYC).", "Our DFT code, RPA@r²SCAN dielectric matrix at one q-point with its ground state (16 atoms, 4 k-points, 1,532 empty bands, 150 eV screening cutoff): 48 s on 16 vCPUs (AMD EPYC).", "Our DFT code, DD-RSH-CAM single point (16 atoms, 48 k-points): 3.6 min on 16 vCPUs (Intel Xeon).", "Our DFT code, DD-RSH-CAM's screened stand-in single point with band energies (16 atoms, 48 k-points, bands at 1 k-point): 5.9 min on 16 vCPUs (Intel Xeon).", "Our DFT code, r²SCAN single point (16 atoms, 36 k-points): 36 s on 4 vCPUs (Intel Xeon Platinum 8259CL).", "Our DFT code, HSE06 single point with band energies (16 atoms, 48 k-points, bands at 1 k-point): 4.1 min on 16 vCPUs (AMD EPYC).", "Our DFT code, r²SCAN single point with band energies (16 atoms, 48 k-points, bands at 4 k-points): 18 s on 4 vCPUs (AMD EPYC).", "Our DFT code, r²SCAN DFPT Γ-point phonons, permittivity and Born charges with their ground state (16 atoms, 72 k-points, further k-points of its own for the field's response): 4.0 min on 4 vCPUs (AMD EPYC 9R45).", "pydefect, finite-size charge corrections, 18 runs: 2 to 3 s each on 4 vCPUs, summing to 39 s.", "Its runs, timed or not, include those on the perfect crystal, and the semilocal search for the defect's structures."]}}